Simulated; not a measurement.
{"formula": "Hg2CdSeS2", "space_group": "Cmc2_1", "property": "spin–orbit splittings at the band edges", "method": {"name": "r²SCAN with spin–orbit coupling", "program": "dft", "known_error": "In our tests on 11 semiconductors with no atom heavier than tellurium, r²SCAN's split-off energies were typically 5% under the measured ones (in Carrier and Wei, arXiv:cond-mat/0403409), while its gaps are usually too narrow, and its spin splittings have had only one test against measurement (Sakano et al., arXiv:1205.3005)."}, "notes": ["The bands, and so the gap, were made self-consistent with spin–orbit coupling, with no atom moved.", "The remaining notes are on the crystal's structure and ground state.", "The ground state's two gaps alone don't show whether spin–orbit coupling has inverted the bands."], "caution": "Some of these results are doubtful; see the notes after them.", "values": {"r²SCAN_gap_without_the_coupling_eV": 0.29, "r²SCAN_gap_with_the_coupling_eV": 0.27, "valence_top_at": "Γ", "conduction_bottom_at": "Γ", "valence_split_off_energy_eV": 0.051, "valence_spin_splitting_meV": 0, "valence_spin_splitting_coefficient_α_eV_Å": 0.13, "conduction_spin_splitting_meV": 0, "conduction_spin_splitting_coefficient_α_eV_Å": 0.45}, "structure": {"cell": {"a": 12.642, "b": 7.3, "c": 6.891}, "sites": [["Hg", "8b", 0.1714, 0.1621, 0], ["Cd", "4a", 0, 0.3235, 0.4831], ["Se", "4a", 0, 0.3321, 0.8667], ["S", "8b", 0.1674, 0.1657, 0.371]], "relaxed_in": "r²SCAN+rVV10", "starting_structure": "a calculated one from the Alexandria database"}, "ground_state": {"method": "r²SCAN+rVV10", "program": "dft", "energy_above_hull_meV_per_atom": 43, "magnetic_order": "none"}, "notes_on_the_results": {"notes": ["r²SCAN's gap with the coupling, 0.27 eV, is well under HSE06's with spin–orbit coupling, 0.79, which can make the spin splittings many times too large.", "Without the coupling, the valence edge at Γ has three levels within 72 meV. With it, the second pair of levels there lies 32 meV lower than the first, and the third 94 meV lower. That fits one threefold level which the crystal field has split, with a split-off energy of 51 meV, though the levels' orbitals weren't examined.", "Without the coupling, the conduction edge isn't a threefold level that lies clear of the other bands, so it gets no split-off energy.", "Spins at the valence edge: the band's two branches lie within 1 meV of each other. Near Γ they part by 2αk, with a linear coefficient α of 0.13 eV Å along [0 1 0] and next to nothing across it. The spins keep mostly to one axis, along [1 0 0]. Their component along it makes up 91% of their squared length, with each direction of k weighted by its splitting squared. By the same measure, Rashba's pattern makes up 78%. But the spin–orbit field that splits the branches keeps less to one axis than the spins do, since they follow it more fully along some axes than along others. The field's share, which is the largest α² over the sum of α² along α's three principal axes, is 88%, and counts as the overall share.", "Spins at the conduction edge: the band's two branches lie within 1 meV of each other. Near Γ they part by 2αk, with a linear coefficient α of 0.45 eV Å across [0 0 1] and next to nothing along it. The spins circle round the point at right angles to k, in Rashba's pattern. Their component along any one axis makes up at most 53% of their squared length, with each direction of k weighted by its splitting squared. By the same measure, Rashba's pattern makes up 100%.", "The remaining notes are on the crystal's structure and ground state.", "In r²SCAN+rVV10, a gap as narrow as this crystal's is often half the real one, or less."]}, "run_times": {"this_property": ["r²SCAN single point, 2 runs (12 atoms): 15 s (36 k-points) and 36 s (120 k-points) on 4 vCPUs (AMD EPYC).", "r²SCAN single point with band energies (12 atoms, 72 k-points, bands at 84 k-points): 19 s on 16 vCPUs (AMD EPYC).", "r²SCAN single point with band energies, 2 runs (12 atoms, 72 k-points, bands at 4 k-points): 21 to 22 s each on 4 vCPUs (AMD EPYC).", "r²SCAN+SOC single point with band energies (12 atoms, 60 k-points, with a search for the band edges over many further k-points): 69 s on 16 vCPUs (AMD EPYC).", "Together these used 30 vCPU-minutes."]}}